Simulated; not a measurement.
{"formula": "La2Ag5Cl12", "space_group": "P-1", "property": "relaxed structure and formation energy", "method": {"name": "r²SCAN+rVV10", "program": "dft"}, "notes": ["DFT took every step of the relaxation. No distortion of lower symmetry was looked for, except any that an order of spins or orbitals brings, so the crystal may be unstable against one.", "The hull is built from a list of measured and predicted phases of these elements, in the same method. Most of those were relaxed by a learned potential and then loosely by DFT, which in a few left the potential's cell as it was.", "In our tests the cohesive energies of 22 transition metals missed by 0.4 eV per atom on average, and a compound carries its elements' errors in proportion.", "The states at the Fermi level are averaged over about 0.1 eV.", "A label such as Ag1 counts that element's sites, in the structure's order.", "The formation energy is relative to fcc Ag, double hcp La and Cl₂ molecules."], "caution": "Some of these results are doubtful; see the notes after them.", "structure": {"cell": {"a": 7.317, "b": 7.571, "c": 10.757, "alpha": 79.06, "beta": 53.77, "gamma": 73.86}, "sites": [["Ag", "1a", 0, 0, 0], ["Ag", "2i", 0.2127, 0.4133, 0.1373], ["Ag", "2i", 0.2989, 0.8981, 0.1389], ["La", "2i", 0.3821, 0.2992, 0.4297], ["Cl", "2i", 0.1596, 0.6197, 0.3355], ["Cl", "2i", 0.2557, 0.193, 0.9675], ["Cl", "2i", 0.1922, 0.1303, 0.3372], ["Cl", "2i", 0.2429, 1.0144, 0.6703], ["Cl", "2i", 0.3122, 0.6902, -0.0625], ["Cl", "2i", 0.2665, 0.4994, 0.6777]], "relaxed_in": "r²SCAN+rVV10", "before_relaxation": {"source": "a calculated one from the Alexandria database", "space_group": "P-1", "cell": {"a": 7.229, "b": 7.274, "c": 11.611, "alpha": 79.31, "beta": 76.42, "gamma": 72.92}, "sites": [["Ag", "1a", 0, 0, 0], ["Ag", "2i", 0.2561, 0.4386, 0.0552], ["Ag", "2i", 0.3436, 0.8493, 0.2317], ["La", "2i", 0.3167, 0.3034, 0.4678], ["Cl", "2i", 0.066, 0.6582, 0.3803], ["Cl", "2i", 0.1126, 0.2891, 0.9236], ["Cl", "2i", 0.2383, 0.2024, 0.2624], ["Cl", "2i", 0.3036, 0.9367, 0.5962], ["Cl", "2i", 0.3622, 0.7645, 0.0205], ["Cl", "2i", 0.4257, 0.4343, 0.6534]]}}, "values": {"formation_energy_eV_per_atom": -1.545, "energy_above_hull_meV_per_atom": 49, "cohesive_energy_eV_per_atom": 3.65, "band_gap_eV": 0.0, "states_at_fermi_level_per_eV_per_atom": 0.24, "unenhanced_sommerfeld_coefficient_mJ_per_K2_per_mol_of_atoms": 0.57, "density_g_per_cm3": 4.47, "volume_Å3_per_atom": 24.29, "magnetic_order": "none", "dimensions_of_bonding": 3, "is_polar": false, "nearest_neighbours_Å": {"Ag–Cl": 2.51, "La–Cl": 2.77}, "neighbours": {"Ag1": "6 Cl (2 at 2.51, 2 at 2.64 and 2 at 2.87 Å) and 2 Ag at 3.18 Å [AgCl₆ octahedron, uneven bonds, angles 81 to 99°]", "Ag2": "6 Cl at 2.53 to 2.96 Å [AgCl₆ octahedron, uneven bonds, angles 76 to 102°]", "Ag3": "6 Cl at 2.63 to 3.13 Å and 2 Ag at 3.18 and 3.22 Å [AgCl₆ octahedron, uneven bonds, angles 73 to 106°]", "La": "8 Cl at 2.77 to 3.19 Å", "Cl1": "2 Ag at 2.63 and 2.66 Å and 2 La at 2.90 and 3.14 Å", "Cl2": "4 Ag at 2.51 to 2.69 Å", "Cl3": "2 Ag at 2.64 and 2.70 Å and 1 La at 2.77 Å", "Cl4": "2 La at 2.86 and 2.89 Å and 2 Ag at 2.87 and 3.13 Å", "Cl5": "4 Ag at 2.61 to 2.96 Å and 1 La at 3.19 Å", "Cl6": "1 Ag at 2.77 Å and 2 La at 2.88 Å"}, "shortest_distances_of_other_pairs_Å": {"Ag–La": 3.89}, "lowest_mixture_of_other_formulas": [{"formula": "Ag5Cl6", "space_group": "C2/m", "share_of_atoms": 0.579, "formation_energy_eV_per_atom": -0.666, "structure_is_from": "Alexandria"}, {"formula": "LaCl3", "space_group": "P6_3/m", "share_of_atoms": 0.421, "formation_energy_eV_per_atom": -2.871, "structure_is_from": "the Materials Project"}], "energy_above_that_mixture_meV_per_atom": 49}, "notes_on_the_results": {"notes": ["The crystal's relaxation moved far from the starting structure.", "Through its 6 Cl, Ag1 shares faces with 2 Ag, edges with 2 La, and corners with 8 Ag (Ag–Cl–Ag 120 to 135°) and 2 La. Through its 6 Cl, Ag2 shares a face with 1 La, edges with 4 Ag and 1 La, and corners with 3 Ag (Ag–Cl–Ag 120 to 135°) and 2 La. Through its 6 Cl, Ag3 shares a face with 1 Ag, edges with 4 Ag and 1 La, and corners with 1 Ag (Ag–Cl–Ag 130°) and 4 La. Through its 8 Cl, La shares a face with 1 Ag, edges with 3 Ag and 3 La, and corners with 7 Ag.", "Started from a learned potential's guess instead, DFT relaxes the crystal into another form, which isn't clearly lower.", "Another structure of this formula, one from Alexandria in space group P-1 too but with its atoms arranged differently, lies 17 meV per atom above the crystal.", "No lower state came from starting with parallel or opposed spins.", "By the formula's charges, there are holes on its Ag or its anions, which r²SCAN+rVV10 may spread too far. So the real crystal may have moments or a gap, as most other salts with such holes do in our calculations."], "on_the_method": {"known_error": "On compounds with a large volume per atom in our tests, it missed measured formation enthalpies by 0.06 eV per atom and volumes by 1.7% on average. Its competing phases and elements may have used any of our builds. Put on one zero, their energies agreed within 0.13 meV per atom in nine of ten, but about one magnetic run in fifty ended in another state."}}, "run_times": {"relaxation_and_ground_state": ["The learned potential PET-MAD, first guess at the structure, which DFT may not use (19 atoms): 18 s on 4 vCPUs (Intel Xeon).", "r²SCAN+rVV10 single point, 26 runs: from 10 s (19 atoms, 60 k-points, light settings) to 2.5 min (38 atoms, 112 k-points, spin-polarised) on 16 vCPUs (Intel Xeon), summing to 17 min.", "r²SCAN+rVV10 relaxation, 7 runs (19 atoms): from 10 s (36 k-points, 2 steps) to 3.0 min (32 k-points, spin-polarised, 24 steps) on 16 vCPUs (Intel Xeon), summing to 12 min.", "r²SCAN+rVV10 single point with band energies (19 atoms, 120 k-points, bands at 274 k-points): 66 s on 16 vCPUs (Intel Xeon).", "Together these used 7.9 vCPU-hours."]}}